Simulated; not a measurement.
{"formula": "SrFe5P3", "space_group": "Cmcm", "property": "relaxed structure and formation energy", "method": {"name": "r²SCAN", "program": "dft", "known_error": "On magnetic metals in our tests, it missed measured formation enthalpies by 0.08 eV per atom and volumes by 2% on average. Its competing phases and elements may have used any of our builds. Put on one zero, their energies agreed within 0.13 meV per atom in nine of ten, but about one magnetic run in fifty ended in another state."}, "notes": ["The hull is built from a list of measured and predicted phases of these elements, in the same method. Most of those were relaxed by a learned potential and then loosely by DFT, which in a few left the potential's cell as it was.", "In our tests the cohesive energies of 22 transition metals missed by 0.4 eV per atom on average, and a compound carries its elements' errors in proportion.", "The states at the Fermi level are averaged over about 0.1 eV.", "A label such as Fe1 counts that element's sites, in the structure's order.", "Our list of phases has no other structure of this formula, so none was compared.", "r²SCAN puts the magnetic metals Cr, Fe and Co too low in energy beside many of their compounds, so one that has been made can seem unstable, most of all where that element is among its competing phases. In our tests, the formation energies of CoSb, Co₂P, Zr₂Co, HfCo₂, FeGe, FeSi and Cr₃Si lay about 0.1 to 0.2 eV per atom above measured ones, but those of Pt's alloys with Cr or Fe (CrPt₃, FePt, FePt₃ and Fe₃Pt) lay about as far below.", "r²SCAN can give a metal moments that are too large, or that the real one lacks, and can choose the wrong order."], "values": {"formation_energy_eV_per_atom": -0.494, "energy_above_hull_meV_per_atom": 61, "cohesive_energy_eV_per_atom": 4.41, "band_gap_eV": 0.0, "states_at_fermi_level_per_eV_per_atom": 0.5, "unenhanced_sommerfeld_coefficient_mJ_per_K2_per_mol_of_atoms": 1.18, "density_g_per_cm3": 5.84, "volume_Å3_per_atom": 14.53, "magnetic_order": "antiferromagnetic", "kind_of_order_is_decided_in_this_method": true, "net_moment_μB_per_formula_unit": 0.0, "dimensions_of_bonding": 3, "is_polar": false, "nearest_neighbours_Å": {"Fe–P": 2.27, "Fe–Fe": 2.39, "Sr–P": 3.06}, "neighbours": {"Sr": "7 P (4 at 3.06, 2 at 3.18 and 1 at 3.40 Å) and 8 Fe (4 at 3.40 and 4 at 3.41 Å)", "Fe1": "6 Fe (2 at 2.39 and 4 at 2.59 Å) and 4 P at 2.42 Å", "Fe2": "4 P (1 at 2.27, 1 at 2.35 and 2 at 2.39 Å) and 5 Fe (1 at 2.39, 2 at 2.60 and 2 at 2.80 Å) [FeP₄ tetrahedron, angles 99 to 115°]", "Fe3": "4 P (2 at 2.36, 1 at 2.42 and 1 at 2.44 Å) and 5 Fe (1 at 2.53, 2 at 2.59 and 2 at 2.60 Å)", "P1": "6 Fe (2 at 2.35 and 4 at 2.36 Å) and 3 Sr (2 at 3.18 and 1 at 3.40 Å)", "P2": "7 Fe at 2.27 to 2.44 Å and 2 Sr at 3.06 Å"}, "shortest_distances_of_other_pairs_Å": {"Sr–Sr": 3.65}, "lowest_mixture_of_other_formulas": [{"formula": "SrFe2P2", "space_group": "I4/mmm", "share_of_atoms": 0.556, "formation_energy_eV_per_atom": -0.789, "structure_is_from": "the Materials Project"}, {"formula": "Fe3P", "space_group": "I-4", "share_of_atoms": 0.444, "formation_energy_eV_per_atom": -0.264, "structure_is_from": "the Materials Project"}], "energy_above_that_mixture_meV_per_atom": 61}, "structure": {"cell": {"a": 3.65, "b": 12.013, "c": 11.929}, "sites": [["Sr", "4c", 0, 0.1599, 0.25], ["Fe", "4a", 0, 0, 0], ["Fe", "8f", 0, 0.1886, 0.5643], ["Fe", "8f", 0, 0.4444, 0.1438], ["P", "4c", 0, 0.8771, 0.25], ["P", "8f", 0, 0.3769, 0.5472]], "relaxed_in": "r²SCAN", "before_relaxation": {"source": "a guess, made by putting other elements into another crystal's structure, and relaxing or resizing it with learned potentials", "space_group": "Cmcm", "cell": {"a": 3.746, "b": 12.352, "c": 11.519}, "sites": [["Sr", "4c", 0, 0.1568, 0.25], ["Fe", "4a", 0, 0, 0], ["Fe", "8f", 0, 0.1916, 0.5543], ["Fe", "8f", 0, 0.4362, 0.1423], ["P", "4c", 0, 0.8739, 0.25], ["P", "8f", 0, 0.3806, 0.552]]}}, "notes_on_the_results": {"notes": ["DFT reaches this structure both by itself and after a learned potential has taken the relaxation's first steps. No distortion of lower symmetry was looked for, except any that an order of spins or orbitals brings, so the crystal may be unstable against one.", "Through its 7 P, Sr shares faces with 2 Sr, edges with 14 Fe, and corners with 4 Sr and 18 Fe. Through its 4 P, Fe1 shares edges with 2 Sr and 8 Fe, and corners with 4 Sr and 8 Fe (Fe–P–Fe 129 to 130°). Through its 4 P, Fe2 shares edges with 3 Sr and 5 Fe, and corners with 3 Sr and 13 Fe (Fe–P–Fe 99 to 147°). Through its 4 P, Fe3 shares edges with 3 Sr and 6 Fe, and corners with 4 Sr and 10 Fe (Fe–P–Fe 101 to 147°).", "The formation energy is relative to fcc Sr (ferromagnetic in r²SCAN, unlike the real metal; the moments lower that metal by about 8 meV per Sr atom), ferromagnetic bcc Fe and black P (measured enthalpies usually start from red P or else from white P, which lies higher)."]}, "run_times": {"relaxation_and_ground_state": ["The learned potential PET-OMat, first guess at the structure, which DFT may not use (18 atoms): 11 s on 4 vCPUs (Intel Xeon).", "r²SCAN single point, 3 runs (18 atoms): from 22 s (192 k-points, light settings) to 31 s (48 k-points, spin-polarised) on 4 vCPUs (Intel Xeon), summing to 80 s.", "r²SCAN single point, 85 runs (spin-polarised): from 9 s (18 atoms, 192 k-points, light settings) to 75 s (36 atoms, 240 k-points) on 16 vCPUs, summing to 42 min.", "r²SCAN relaxation, 12 runs (spin-polarised): from 21 s (18 atoms, 180 k-points, 2 steps) to 2.1 min (18 atoms, 180 k-points, 8 steps) on 16 vCPUs, summing to 11 min.", "r²SCAN single point with band energies (36 atoms, 162 k-points, bands at 87 k-points, spin-polarised): 2.5 min on 16 vCPUs (Intel Xeon).", "Together these used 15 vCPU-hours."]}}